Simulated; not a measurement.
{"formula": "LaPO4", "space_group": "Cmcm", "property": "elastic stiffness", "method": {"name": "r²SCAN, from the stresses under strains of about 1% with the atoms relaxed, at 0 K", "program": "dft", "known_error": "In our tests of r²SCAN on semiconductors and insulators without moments, the bulk modulus was typically 6% from the measured one (167 crystals), and the shear modulus 4%, mostly too high (57)."}, "notes": ["The constants are the independent ones, in Voigt's notation, with x along a and y in the plane of a and b.", "The first three moduli are a polycrystal's, as Hill's means of Reuss's and Voigt's bounds, and they give the sound speeds and the Debye temperature. The hydrostatic bulk modulus is a single crystal's, in the limit of zero pressure. The minimum conductivity is Cahill's estimate of what vibrations alone would carry in the same solid fully disordered, at high temperature, and isn't the crystal's.", "An elastically stable crystal can still have unstable vibrations.", "The remaining notes are on the crystal's structure and ground state.", "The gap in r²SCAN is typically 20 to 30% too narrow, by our tests."], "caution": "Some of these results are doubtful; see the notes after them.", "structure": {"cell": {"a": 7.193, "b": 6.413, "c": 7.287}, "sites": [["La", "4c", 0, 0.1502, 0.25], ["P", "4c", 0, 0.6529, 0.25], ["O", "8f", 0, 0.2006, 0.5819], ["O", "8g", 0.1716, 0.5098, 0.25]], "relaxed_in": "r²SCAN", "starting_structure": "a calculated one from the Open Quantum Materials Database"}, "values": {"bulk_modulus_GPa": 105, "shear_modulus_GPa": 38.5, "young_modulus_GPa": 103, "poisson_ratio": 0.34, "elastically_stable": true, "elastic_constants_GPa": {"C11": 187, "C12": 64.2, "C13": 25.6, "C22": 231, "C23": 63.0, "C33": 230, "C44": 42.2, "C55": 11.8, "C66": 23.5}, "density_g_per_cm3": 4.62, "hydrostatic_bulk_modulus_GPa": 103, "bulk_modulus_bounds_GPa": [103, 106], "shear_modulus_bounds_GPa": [28.5, 48.5], "universal_anisotropy_index": 3.5, "bulk_over_shear_modulus": 2.72, "young_moduli_along_x_y_z_GPa": [169, 196, 212], "linear_compressibilities_along_x_y_z_per_TPa": [4.11, 2.3, 3.26], "longitudinal_sound_speed_km_per_s": 5.81, "transverse_sound_speed_km_per_s": 2.89, "mean_sound_speed_km_per_s": 3.24, "debye_temperature_K": 400, "minimum_lattice_thermal_conductivity_W_per_m_K": 1.1}, "measured": ["Measured on LaPO4 (monazite, P21/c): Poisson's ratio 0.28.", "Measured on LaPO4 (monazite, P21/c): Young's modulus 133 GPa.", "Measured on LaPO4 (monazite, P21/c): Young's modulus 140 GPa.", "Measured on LaPO4 (P21/c): Young's modulus 133 GPa (polycrystal).", "Measured on LaPO4 (monazite, P21/c): bulk modulus 99 GPa.", "Measured on LaPO4 (P21/c): bulk modulus 117 GPa (polycrystal).", "Measured on LaPO4 (monazite, P21/c): density 5.08 g/cm³ (calculated from cell).", "Measured on LaPO4 (monazite, P21/c): shear modulus 53 GPa.", "Measured on LaPO4 (P21/c): shear modulus 51 GPa (polycrystal).", "Measured on LaPO4 (P21/c): shear modulus 58 GPa (polycrystal)."], "ground_state": {"method": "r²SCAN", "program": "dft", "energy_above_hull_meV_per_atom": 25, "magnetic_order": "none"}, "notes_on_the_results": {"notes": ["The crystal is so anisotropic that its polycrystal's shear modulus, and what follows from that, is only a rough guide.", "The remaining notes are on the crystal's structure and ground state.", "The crystal lies 25 meV per atom above another structure of this formula, a measured one (COD 9001647) in space group P2_1/c."]}, "run_times": {"this_property": ["r²SCAN relaxation in a fixed cell for the elastic constants, 6 runs (12 atoms, 108 k-points): from 8 s (6 steps) to 13 s (5 steps) on 16 vCPUs (AMD EPYC), summing to 60 s.", "r²SCAN relaxation in a fixed cell for the elastic constants (12 atoms, 108 k-points, 1 step): 8 s on 4 vCPUs (Intel Xeon).", "Together these used 17 vCPU-minutes."]}}